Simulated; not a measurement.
{"formula": "KZn2(BO3)Br2", "space_group": "R32", "property": "infrared spectrum", "method": {"name": "r²SCAN, from the harmonic vibrations at Γ and the Born charges", "program": "dft", "known_error": "In our tests of r²SCAN on 200 measured infrared and Raman lines of 41 crystals, half of the frequencies were within 1.6% and nine in ten within 7%, soft ones worst, but no intensity was compared with a measurement."}, "notes": ["By symmetry, the optical modes are 3A1, seen in Raman spectra alone; 5A2, seen in infrared spectra alone; and 8E, seen in both Raman and infrared spectra.", "Only a few kinds of bond are examined in naming a mode's motion, so it may also stretch others.", "The lines are at their harmonic, transverse frequencies. Stability away from Γ wasn't calculated. Intensities are areas, averaged over directions and for a mole of the formula as it's written. A relative one has the largest as 100, and is null where symmetry forbids the line. Brackets give the direction of the field that is absorbed. Only the main shares of the kinetic energy are given.", "The remaining notes are on the crystal's structure and ground state.", "The gap in r²SCAN is typically 20 to 30% too narrow, by our tests."], "structure": {"cell": {"a": 4.967, "c": 28.367}, "sites": [["K", "3a", 0, 0, 0], ["Zn", "6c", 0, 0, 0.1917], ["B", "3b", 0, 0, 0.5], ["O", "9e", 0.7234, 0, 0.5], ["Br", "6c", 0, 0, 0.2763]], "relaxed_in": "r²SCAN", "starting_structure": "a calculated one from the Open Quantum Materials Database"}, "values": {"infrared_active_lines": 13, "strongest_line_cm-1": 1262, "its_intensity_km_per_mol": 2811, "total_intensity_km_per_mol": 4171, "highest_polar_longitudinal_frequency_cm-1": 1318, "lines": [{"frequency_cm-1": 34, "symmetry": "E (⊥ c)", "relative_intensity": 0, "raman_active": true, "kinetic_energy": "Br 38%, Zn 32%, O 16%"}, {"frequency_cm-1": 62, "symmetry": "E (⊥ c)", "relative_intensity": 0, "raman_active": true, "kinetic_energy": "Br 98%"}, {"frequency_cm-1": 101, "symmetry": "A2 (∥ c)", "relative_intensity": 2, "raman_active": false, "kinetic_energy": "K 85%"}, {"frequency_cm-1": 113, "symmetry": "A1", "relative_intensity": null, "raman_active": true, "kinetic_energy": "Br 67%, Zn 33%"}, {"frequency_cm-1": 118, "symmetry": "E (⊥ c)", "relative_intensity": 3, "raman_active": true, "kinetic_energy": "K 78%, Br 21%"}, {"frequency_cm-1": 160, "symmetry": "E (⊥ c)", "relative_intensity": 2, "raman_active": true, "kinetic_energy": "O 64%, Zn 33%", "motion": "turns BO₃ groups"}, {"frequency_cm-1": 194, "symmetry": "A2 (∥ c)", "relative_intensity": 1, "raman_active": false, "kinetic_energy": "O 64%", "motion": "shifts BO₃ groups"}, {"frequency_cm-1": 200, "symmetry": "A2 (∥ c)", "relative_intensity": 5, "raman_active": false, "kinetic_energy": "Zn 56%, Br 42%"}, {"frequency_cm-1": 218, "symmetry": "E (⊥ c)", "relative_intensity": 0, "raman_active": true, "kinetic_energy": "Zn 74%, O 26%"}, {"frequency_cm-1": 238, "symmetry": "A1", "relative_intensity": null, "raman_active": true, "kinetic_energy": "Zn 66%, Br 33%"}, {"frequency_cm-1": 393, "symmetry": "E (⊥ c)", "relative_intensity": 22, "raman_active": true, "kinetic_energy": "O 63%, Zn 25%", "motion": "shifts BO₃ groups"}, {"frequency_cm-1": 494, "symmetry": "A2 (∥ c)", "relative_intensity": 3, "raman_active": false, "kinetic_energy": "O 82%", "motion": "turns BO₃ groups"}, {"frequency_cm-1": 693, "symmetry": "E (⊥ c)", "relative_intensity": 4, "raman_active": true, "kinetic_energy": "O 91%", "motion": "bends BO₃ groups"}, {"frequency_cm-1": 713, "symmetry": "A2 (∥ c)", "relative_intensity": 5, "raman_active": false, "kinetic_energy": "B 70%, O 30%", "motion": "bends BO₃ groups"}, {"frequency_cm-1": 970, "symmetry": "A1", "relative_intensity": null, "raman_active": true, "kinetic_energy": "O 100%", "motion": "stretches B–O symmetrically"}, {"frequency_cm-1": 1262, "symmetry": "E (⊥ c)", "relative_intensity": 100, "raman_active": true, "kinetic_energy": "B 74%, O 26%", "motion": "stretches B–O antisymmetrically"}]}, "ground_state": {"method": "r²SCAN", "program": "dft", "energy_above_hull_meV_per_atom": 0, "magnetic_order": "none"}, "notes_on_the_results": {"notes": ["The Born charges, as means over directions and each element's atoms, are 1.14 for K, 2.04 for Zn, 2.09 for B, −1.79 for O and −0.97 for Br. A line's dipole needn't follow from the mean Born charges, since their principal values run from 0.40 to 2.94 for B, from −2.67 to −0.87 for O and from −1.37 to −0.77 for Br."]}, "run_times": {"this_property": ["r²SCAN DFPT Γ-point phonons, permittivity and Born charges with their ground state (9 atoms, 49 k-points, further k-points of its own for the field's response): 19 s on 16 vCPUs (AMD EPYC)."]}}